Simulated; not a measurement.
{"formula": "BaNi4O8", "space_group": "R-3m", "property": "Bader charges", "method": {"name": "r²SCAN+U (U = 2.4 eV on Ni), with Bader's analysis of the density", "program": "our DFT code", "known_error": "In our tests on over 100 crystals, our DFT code's and VASP's mean charges of an element differed by 0.01 e in the median, and by about 0.3 e at most, in perchlorates, where our DFT code's match a calculation with all the electrons."}, "notes": ["Sites are numbered by element in the order of the structure's list, and are given only where an element's atoms differ by 0.05 e or more.", "A Bader charge is not an oxidation state: in a salt it's usually smaller, and in an alloy it also counts how the atoms share the space.", "Our own script averages the atoms' charges, and gives any maximum of the density on a bond between two like atoms of a non-metal or metalloid to those atoms.", "The remaining notes are on the crystal's structure and ground state.", "In our tests on oxides of divalent Mn or Ni, the gap in r²SCAN with a U was mostly too narrow, by up to 1.8 eV.", "r²SCAN+U can choose the wrong magnetic order, or give one to a crystal that really has none."], "structure": {"cell": {"a": 5.674, "c": 19.098}, "sites": [["Ba", "3a", 0, 0, 0], ["Ni", "3b", 0, 0, 0.5], ["Ni", "9d", 0.5, 0, 0.5], ["O", "6c", 0, 0, 0.2167], ["O", "18h", 0.1565, 0.8435, 0.1151]], "relaxed_in": "r²SCAN+U (U = 2.4 eV on Ni)", "starting_structure": "a calculated one from the Materials Project"}, "values": {"mean_charges_e": {"Ba": 1.7, "Ni": 1.48, "O": -0.95}, "charges_of_unlike_sites_e": {"Ni1": 1.36, "Ni2": 1.52, "O1": -0.85, "O2": -0.99}, "mean_basin_volumes_Å3": {"Ba": 27.7, "Ni": 7.2, "O": 13.1}}, "ground_state": {"method": "r²SCAN+U", "program": "our DFT code", "energy_above_hull_meV_per_atom": 41, "magnetic_order": "antiferromagnetic"}, "notes_on_the_results": {"notes": ["The basins leave out 9% of the cell, where the density is under 0.001 electrons per bohr³."]}, "run_times": {"this_property": ["Our DFT code, r²SCAN+U single point with Bader charges (26 atoms, 128 k-points, spin-polarised): 59 s on 16 vCPUs (AMD EPYC)."]}}